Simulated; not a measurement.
{"material": "amorphous B₅₃Mg₄₇ oxynitride with 45% N", "nominal_atomic_percent": {"B": 26.07, "Mg": 23.12, "N": 22.86, "O": 27.94}, "how_its_cells_were_made": "The learned potential PET-MAD-S 1.6 cooled 6 melts of about 101 atoms (starting temperature 2700 to 3400 K) at 75 to 93 K/ps, with its pressure corrected to DFT's, to 45% of their starting temperature, and then to 300 K in a few ps. VASP, in r²SCAN+rVV10 without spin, then relaxed each glass's atoms and volume at 0 K. Springs kept the hot anions from pairing. So fast a quench leaves more disorder than a real glass has, and the composition may really crystallise or unmix.", "caution": "Some of these results are doubtful; see the notes after them.", "cell": "Number 2 of 6. One cell's values scatter about the glass's.", "atoms_in_the_cell": {"B": 25, "Mg": 24, "N": 23, "O": 27}, "structure": {"method": "A learned potential's quench, last relaxed in r²SCAN+rVV10 by our DFT code.", "cubic_cell_side_angstrom": 10.319, "positions_angstrom": {"B": [[3.73, 0.21, 7.77], [3.52, 0.55, 10.15], [7.39, 9.24, 0.74], [3.49, 6.7, 0.76], [3.43, 4.5, 1.63], [10.19, 9.54, 6.1], [5.07, 9.52, 4.1], [0.3, 6.3, 1.82], [8.05, 4.33, 6.72], [6.75, 5.77, 8.55], [6.98, 1.0, 4.07], [8.34, 5.64, 2.11], [9.38, 8.33, 1.88], [6.88, 6.83, 0.57], [6.1, 0.67, 7.93], [4.36, 4.58, 4.43], [1.99, 1.43, 6.47], [10.0, 2.45, 0.17], [2.28, 2.67, 0.43], [10.29, 8.32, 8.46], [4.48, 5.73, 8.97], [2.73, 0.36, 2.15], [1.7, 8.51, 1.75], [6.9, 8.84, 6.63], [8.78, 5.27, 4.52]], "Mg": [[4.43, 1.25, 5.39], [9.04, 5.38, 9.53], [5.01, 9.16, 1.39], [10.31, 10.28, 0.48], [0.47, 0.87, 3.27], [2.29, 9.22, 5.38], [2.43, 2.88, 4.01], [10.24, 3.66, 2.34], [6.14, 6.14, 6.14], [9.64, 2.22, 5.43], [8.42, 2.28, 8.63], [3.72, 6.98, 3.45], [6.87, 3.6, 3.75], [7.73, 1.75, 1.74], [0.07, 7.95, 4.15], [1.33, 5.65, 4.48], [1.15, 0.75, 8.46], [2.56, 8.38, 9.61], [5.42, 8.31, 8.84], [4.69, 1.95, 2.38], [8.97, 6.99, 6.8], [7.03, 7.66, 3.72], [4.56, 2.55, 8.71], [5.74, 4.47, 0.69]], "N": [[2.74, 1.74, 9.74], [6.65, 9.66, 7.66], [8.04, 1.78, 4.03], [5.48, 6.25, 8.02], [0.27, 9.91, 4.88], [9.74, 6.12, 5.06], [0.43, 7.73, 1.85], [2.47, 0.15, 7.06], [4.82, 1.04, 7.34], [4.07, 5.67, 1.67], [9.87, 8.87, 7.19], [3.84, 0.42, 1.25], [3.1, 3.22, 1.54], [6.5, 8.18, 0.34], [5.75, 0.48, 3.91], [1.48, 9.94, 1.91], [8.54, 4.78, 3.17], [7.18, 7.86, 5.77], [3.89, 9.87, 9.13], [7.86, 5.33, 7.72], [7.0, 5.76, 9.99], [3.65, 6.69, 9.65], [2.95, 7.9, 1.39]], "O": [[6.28, 3.04, 1.86], [9.38, 5.91, 1.18], [0.69, 1.76, 6.79], [8.58, 3.11, 6.88], [9.0, 3.43, 10.16], [7.67, 4.69, 5.38], [9.93, 7.03, 8.71], [0.77, 9.11, 9.31], [2.03, 7.49, 4.46], [5.28, 8.43, 3.25], [5.12, 5.73, 4.52], [0.97, 3.12, 0.47], [2.81, 2.25, 5.79], [4.15, 9.48, 5.06], [8.83, 8.97, 0.78], [7.16, 6.4, 1.95], [6.62, 1.63, 8.77], [9.68, 1.74, 1.52], [4.57, 4.38, 9.33], [9.97, 1.37, 9.5], [1.02, 5.38, 2.45], [6.94, 0.09, 1.14], [4.9, 3.31, 4.27], [0.52, 2.76, 3.93], [3.0, 4.73, 4.37], [2.8, 1.07, 3.34], [8.73, 8.3, 3.05]]}}, "density": {"method": "The volume that VASP's r²SCAN+rVV10 gave after the learned potential's quench.", "known_error": "It was 4% from the measured density (root mean square) in 45 oxide glasses and dense films.", "g_per_cm3": 2.43}, "thermal_conductivity": {"method": "Calculated by the harmonic theory of Allen and Feldman, in r²SCAN+rVV10 without spin, by our plane-wave PAW DFT code. That relaxed the cell's atoms again at its volume, to 0.003 eV/Å, and found its force constants by perturbation theory, at 500 eV and Γ. They were interpolated to 4×4×4 wavevectors, with the long-ranged forces of the Born charges. A mode's diffusivity sums its couplings to the others by the heat flux, and we gave that sum's delta function a Gaussian's standard deviation of 1.6 meV, which is four spacings of the lower half of the modes. The modes have Bose–Einstein statistics, and the structure is frozen at every temperature. Anharmonicity, the long free paths of sound waves, any electrons' heat and a film's interfaces are left out.", "known_error": "It usually reads low, and it failed its check on films. For about 55 bulk oxide glasses at room temperature, it gave a median 0.8 of the measured value, and 0.65 to 1.1 for eight in ten. About a quarter of those were measured as diffusivities, which we multiplied by our own heat capacities. For 19 oxide and nitride films the median was 0.8 too, but that range was 0.5 to 1.6, and it predicted the changes between one laboratory's films no better than assuming none. In–Zn and In–Ga–Zn oxides read 0.45 to 0.75, and no oxide of Hf or Zr could be checked. Other temperatures are nearly unchecked, and the cold values can be much lower still, as Si₃N₄'s was at 100 K.", "at_300_k_w_per_m_k": 0.991, "along_x_y_and_z_at_300_k_w_per_m_k": [1.03, 0.996, 0.947], "by_temperature_w_per_m_k": {"100 K": 0.461, "150 K": 0.67, "200 K": 0.815, "250 K": 0.917, "300 K": 0.991, "400 K": 1.09, "500 K": 1.15, "600 K": 1.19}}, "dielectric_response": {"method": "Perturbation theory in r²SCAN+rVV10 by our DFT code, on a shifted 2×2×2 mesh, with the ions' part from the harmonic modes at Γ. One soft mode can dominate that part in a cell.", "known_error": "These weren't themselves checked against measurements. In 356 oxide cells both constants were a median 2% above those of a method in VASP, whose static constant erred by about 25% against measured oxides. That one was 1.6 to 1.8 times too high for five of nine films with much La or Zr, and only 0.4 to 0.6 of the four highest measured constants, those of Nb₂O₅, SrTa₂O₆, LaLuO₃ and a bismuth borate.", "electronic_dielectric_constant": 3.03, "static_dielectric_constant": 8.1, "mean_born_charges_e": {"B": 1.94, "Mg": 1.99, "N": -2.07, "O": -1.8}}, "notes_on_the_results": {"caution": ["In this cell, as last relaxed in r²SCAN+rVV10 by our DFT code, boron has only two neighbours within 2 Å at 4 of 25 sites. The learned potential's fast quench often leaves such atoms, which a real glass needn't have. In r²SCAN+rVV10, cells with them typically have a harmonic mode at 1,800 to 2,100 cm⁻¹, which cells without them lack."]}, "run_times": ["r²SCAN+rVV10 relaxation, perturbation theory with a field and Allen–Feldman sums in our DFT code (99 atoms): 373 s on 16 vCPUs (AMD EPYC)."]}